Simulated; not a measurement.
{"material": "amorphous C₅₄Si₄₆ at 2.572 g/cm³", "nominal_atomic_percent": {"C": 54.0, "Si": 46.0}, "how_its_cells_were_made": "Learned potentials (NEPs) cooled 6 melts of about 100 atoms (starting temperature 3700 to 4100 K) at 8.1 to 34 K/ps, at the stated density. Of several coolings of each, the amorphous one of lowest energy was annealed by the learned potential PET-MAD. The amorphous ones were 6 from the NEP fitted to PBEsol. VASP, in r²SCAN+rVV10 without spin, then relaxed each glass's atoms at 0 K. Springs hindered gas molecules from forming while it was hot. The density is an input. So fast a quench leaves far more dangling bonds than a real film has, and the composition may really crystallise or unmix.", "cell": "Number 1 of 6. One cell's values scatter about the glass's.", "atoms_in_the_cell": {"C": 54, "Si": 46}, "structure": {"method": "A learned potential's quench, last relaxed in r²SCAN+rVV10 by our DFT code.", "cubic_cell_side_angstrom": 10.78, "positions_angstrom": {"C": [[5.89, 6.16, 0.35], [9.43, 10.21, 5.32], [7.96, 6.12, 5.79], [5.93, 0.32, 1.09], [1.25, 10.49, 7.18], [10.18, 5.43, 7.74], [3.68, 5.15, 2.75], [0.93, 3.35, 7.45], [3.47, 1.61, 6.34], [10.58, 4.24, 6.76], [2.13, 6.65, 7.93], [10.07, 2.04, 1.72], [10.62, 6.85, 10.43], [7.65, 3.7, 1.82], [0.68, 0.83, 9.91], [10.32, 8.91, 8.25], [6.51, 1.53, 5.72], [9.18, 7.48, 2.76], [3.86, 3.9, 8.47], [5.57, 8.92, 10.08], [9.11, 10.01, 0.76], [7.46, 1.86, 10.09], [6.75, 9.22, 2.59], [2.4, 4.5, 5.58], [10.56, 5.05, 3.64], [0.34, 7.05, 5.35], [6.95, 9.27, 6.54], [10.52, 2.11, 4.31], [6.44, 9.88, 9.45], [5.17, 4.28, 5.59], [8.92, 10.09, 4.18], [2.81, 5.9, 0.22], [7.18, 4.1, 7.72], [4.06, 8.4, 1.93], [2.28, 3.0, 0.71], [2.27, 8.91, 10.1], [0.28, 5.04, 2.24], [3.6, 7.29, 5.02], [1.12, 1.81, 4.43], [9.67, 2.11, 3.14], [1.43, 7.6, 2.34], [4.92, 3.37, 0.57], [7.67, 2.69, 5.2], [9.4, 1.56, 7.55], [10.18, 3.56, 10.22], [3.95, 0.92, 9.66], [4.05, 9.49, 7.49], [1.81, 0.05, 1.6], [7.84, 7.11, 8.74], [6.15, 1.36, 7.33], [4.15, 1.83, 3.33], [2.71, 9.86, 4.47], [6.05, 9.72, 3.71], [5.35, 6.67, 7.7]], "Si": [[4.78, 2.34, 5.17], [8.34, 5.59, 7.68], [5.33, 4.75, 7.56], [8.61, 9.16, 2.43], [4.33, 6.51, 1.3], [0.7, 5.11, 5.24], [3.74, 3.27, 2.07], [2.86, 10.53, 6.34], [3.83, 5.34, 4.68], [6.98, 7.49, 6.9], [2.32, 1.22, 0.05], [9.41, 6.56, 4.35], [4.21, 8.8, 3.87], [1.91, 7.07, 9.8], [1.02, 9.95, 8.95], [10.69, 0.4, 0.86], [2.34, 0.68, 3.41], [3.87, 9.7, 9.35], [1.77, 7.97, 4.33], [2.05, 5.82, 2.0], [3.45, 4.14, 10.38], [7.07, 10.41, 5.16], [10.51, 6.84, 1.66], [6.13, 7.06, 9.53], [1.96, 2.61, 5.92], [3.78, 7.58, 7.02], [0.46, 3.44, 1.08], [5.51, 9.26, 1.17], [9.49, 2.65, 5.94], [7.04, 4.38, 5.76], [8.66, 2.84, 0.52], [2.32, 8.99, 1.32], [10.29, 5.24, 9.57], [5.92, 10.23, 7.65], [10.76, 2.26, 8.78], [4.25, 1.97, 8.01], [7.6, 2.2, 8.22], [7.84, 2.54, 3.29], [7.56, 0.07, 10.72], [5.88, 0.97, 2.82], [10.19, 10.5, 7.05], [5.49, 1.68, 10.68], [6.31, 4.51, 0.96], [9.34, 8.03, 9.52], [2.37, 4.68, 7.5], [0.36, 7.18, 7.24]]}}, "density": {"method": "It's an input.", "g_per_cm3": 2.57}, "pressure": {"method": "The static pressure at that density, in r²SCAN+rVV10 by our DFT code.", "known_error": "It was within 1.5 GPa of VASP's in 19 films. It depends on the quench, and isn't a prediction of a deposited film's stress.", "caution": "Some of these results are doubtful; see the notes after them.", "gpa": -15.4, "notes_on_the_results": {"caution": ["At this density the quenched network is strongly stretched, so the values below aren't those of a film that is free of stress."]}}, "thermal_conductivity": {"method": "Calculated by the harmonic theory of Allen and Feldman, in r²SCAN+rVV10 without spin, by our plane-wave PAW DFT code. That relaxed the cell's atoms again at its volume, to 0.003 eV/Å, and found its force constants by perturbation theory, at 500 eV and the k-point (¼, ¼, ¼). They were interpolated to 4×4×4 wavevectors. The long-ranged forces of the Born charges are left out in this cell, where the filled and empty levels at that k-point, which may be a defect's, lie within 0.5 eV, and the levels there are smeared by 0.05 eV. A mode's diffusivity sums its couplings to the others by the heat flux, and we gave that sum's delta function a Gaussian's standard deviation of 1.6 meV, which is four spacings of the lower half of the modes. The modes have Bose–Einstein statistics, and the structure is frozen at every temperature. Anharmonicity, the long free paths of sound waves, any electrons' heat and a film's interfaces are left out.", "known_error": "It failed its check, and can read far too low. For 17 films of silicon nitride, silicon and carbon at room temperature, it gave a median 0.7 of the measured value, and 0.4 to 1.0 for eight in ten. It told them apart no better than one constant does. Hydrogenated silicon came out at a third of the measured value, and a bulk diamond-like carbon at under a tenth. Three carbon films read 0.8 to 1.5 at room temperature, and 0.4 to 0.9 at 100 K.", "cautions": ["Some of these results are doubtful; see the notes after them."], "at_300_k_w_per_m_k": 1.28, "along_x_y_and_z_at_300_k_w_per_m_k": [1.18, 1.26, 1.4], "by_temperature_w_per_m_k": {"100 K": 0.523, "150 K": 0.828, "200 K": 1.04, "250 K": 1.18, "300 K": 1.28, "400 K": 1.39, "500 K": 1.45, "600 K": 1.49}, "notes_on_the_results": {"cautions": ["In this cell, halving or doubling the Gaussian changes the value at 300 K by 13%.", "In this cell, halving or doubling the Gaussian changes the value at 100 K by 26%."]}}, "run_times": ["r²SCAN+rVV10 relaxation, perturbation theory and Allen–Feldman sums in our DFT code (100 atoms): 440 s on 16 vCPUs (AMD EPYC)."]}